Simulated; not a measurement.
{"formula": "Mg3BN3", "space_group": "P6_3/mmc", "property": "point defect", "of": {"defect": "N on B's site"}, "method": {"name": "r²SCAN supercell at one k-point, searched from several starting structures in PBEsol, relaxed in VASP, given its energies by single points in our DFT code, corrected for its size, and set against HSE06's band edges", "program": "VASP 6.6.1 for the supercells' structures, with our DFT code for their energies, our DFT code for the band edges and the permittivity, and pydefect 0.10.1 for the correction", "known_error": "This sort of defect wasn't checked systematically, but donors' levels deeper than 0.1 eV were 0.4 eV from measured ones on average, and anion vacancies' 0.6 eV; formation energies were 0.5 eV off for Schottky and Frenkel pairs, nearly all in halides, and a like calculation of neutral oxygen vacancies was 0.8 eV off. All those tests but the oxygen vacancies' had VASP's energies for the supercells, and not our DFT code's. The cells weren't relaxed again in our DFT code, which would usually change the energies only slightly. A capture's relaxation and emission peak are more sensitive to that."}, "notes": ["Charges from +2 to −2 were calculated, in a supercell of 126 atoms whose images lie 10.6 Å apart. There, at one mean-value k-point, away from Γ, VASP relaxed 13 defect structures with PBEsol, and then, with r²SCAN, the best at each charge that the defect held. A relaxation stops, often at its first step in the second functional, once it is predicted to gain under 4 meV more in the first or 8 meV in the second, and that gain is counted. One that runs out of steps may have up to 50 meV left. The size correction (after Kumagai and Oba) uses a static permittivity of 6.3 to 13.6 by axis.", "N₂ is taken as no richer than at 1000 K and 1 bar, and all else is at 0 K.", "The remaining notes are on the crystal's structure and ground state.", "The gap in r²SCAN is typically 20 to 30% too narrow, by our tests."], "caution": "Some of these results are doubtful; see the notes after them.", "structure": {"cell": {"a": 3.535, "c": 16.006}, "sites": [["Mg", "2b", 0, 0, 0.25], ["Mg", "4f", "1/3", "2/3", 0.1227], ["B", "2a", 0, 0, 0], ["N", "2c", "1/3", "2/3", 0.25], ["N", "4e", 0, 0, 0.0837]], "relaxed_in": "r²SCAN", "starting_structure": "a measured one from the Crystallography Open Database"}, "values": {"host_band_gap_eV": 2.53, "stable_charges": [2, 1, 0, -1], "transition_levels": [{"charges": "+2/+1", "above_valence_band_eV": 0.53, "below_conduction_band_eV": 2.0}, {"charges": "+1/0", "above_valence_band_eV": 0.57, "below_conduction_band_eV": 1.96}, {"charges": "0/-1", "above_valence_band_eV": 2.4, "below_conduction_band_eV": 0.13}], "formation_energy_with_fermi_level_at_valence_band_top_eV": {"+2": 2.59, "+1": 3.12, "0": 3.69, "-1": 6.1}, "formation_energy_with_fermi_level_in_mid_gap_eV": 3.69, "growth_for_these_energies": {"favours_the_defect": "most", "chemical_potentials_from_elements_at_0_K_eV": {"N": -1.03, "B": -1.73}, "in_equilibrium_with": ["the phases into which the crystal would decompose, in its place", "N₂ gas at 1000 K and 1 bar", "solid Mg₃N₂ from the Materials Project"]}, "opposite_growth": {"chemical_potentials_from_elements_at_0_K_eV": {"N": -2.31, "B": -0.45}, "in_equilibrium_with": ["the phases into which the crystal would decompose, in its place", "elemental Mg", "solid BN from the Materials Project"], "adds_to_formation_energy_eV": 2.55}, "unpaired_electrons": {"+2": 0, "+1": 1, "0": 0, "-1": 1}, "capture_of_a_carrier": {"charge_before": 1, "captures": "electron", "zero_phonon_line_eV": 1.96, "relaxation_energy_eV": 1.35, "mean_phonon_energy_meV": 92, "huang_rhys_factor": null, "classical_barrier_to_nonradiative_capture_eV": 0.07, "emission_peak_if_radiative_eV": null, "emission_width_at_300_K_eV": null}}, "ground_state": {"method": "r²SCAN", "program": "our DFT code", "energy_above_hull_meV_per_atom": 16, "magnetic_order": "none"}, "notes_on_the_results": {"notes": ["Aligned by the mean electrostatic potential, HSE06's valence-band top lies 0.60 eV below r²SCAN's, and its conduction-band bottom 0.15 eV above r²SCAN's, whose gap is 1.78 eV with the supercell's settings. Unless it is said below, a deep level stays put while those edges move, so its depth changes by that edge's shift.", "The formation energies and levels are from single points in our DFT code with r²SCAN, at the same k-point, on the structures that VASP relaxed: the perfect cell's and the defect's at charges of +2, +1, 0, −1 and −2. The elements' energies are our DFT code's too, as the chemical potentials are. The structures, the spins, the orbitals that decide which states count and the relaxation that follows a capture are VASP's. So are r²SCAN's own gap and band edges above.", "At a charge of +2, it has 2 N at 1.18 Å, where B had 2 N at 1.34 Å. At a charge of +1, with one unpaired electron and 90% of the atoms' spin on three N, it has 2 N at 1.26 Å, where B had 2 N at 1.34 Å, and lies 0.4 Å off the site. At a charge of 0, it has 2 N at 1.31 Å, where B had 2 N at 1.34 Å, and lies 0.6 Å off the site. At a charge of −1, with one unpaired electron and 61% of the atoms' spin on one N, it has 2 N at 1.41 Å, where B had 2 N at 1.34 Å, and lies 0.6 Å off the site.", "These energies put the crystal 16 meV per atom above its competing phases of other formulas, which is within the functional's error, so it is taken as level with them, which narrows the chemical potentials' range or fixes them.", "At a charge of +1 the defect can capture an electron from the conduction-band bottom, which frees 1.96 eV. The atoms then move, and give 1.35 eV to phonons, so the emission peaks at 0.61 eV. Of that relaxation, 0.22 eV is the correction for the cell's size, mostly for the ions' polarisation beyond it. The motion and its forces are only those within the cell. By the forces that set off that motion, the phonons' mean energy is 92 meV, and so the Huang–Rhys factor is 15. That makes the band 0.83 eV wide at half its height in the cold, and 0.85 eV at 300 K. The two states' parabolas cross 0.07 eV up, which is the classical barrier to capture without light. Any error in HSE06's gap passes into these energies. Stiff modes rule the phonons' mean energy, and far softer ones may rule the atoms' motion, so that Huang–Rhys factor can't be trusted. By these energies so much of what the capture frees goes to phonons that it would hardly give light, so its peak and width are only for information. In our tests in GaN, this method's emission peaks were 0.15 to 0.9 eV too low.", "With the Fermi level at the valence-band top, the formation energy is 9.74 eV at a charge of −2. By these runs that charge is never stable, and in a larger cell the defect may not keep it.", "The level (+2/+1) lies inside r²SCAN's own valence band, and would leave the gap if it moved with that edge to HSE06's. The level (+1/0) lies inside r²SCAN's own valence band, and would leave the gap if it moved with that edge to HSE06's. The level (0/−1) lies inside r²SCAN's own conduction band, and would leave the gap if it moved with that edge to HSE06's. The charge +1 is stable by only 0.02 eV, which is within this method's error, so it may not be stable at all. Only the nearest neighbours are listed, so longer bonds may be left out. HSE06 often makes so wide a gap too narrow, by a few tenths of an eV or, in the widest, by over 2 eV, so levels may lie further from one edge or both than is given, and one just inside the true gap may be missed. The edges' error also passes into the formation energies of charged states, and of those with a shallow or localised carrier.", "The remaining notes are on the crystal's structure and ground state.", "Only estimates put some other structures of this formula higher, so one may still be lower. They rest partly on a stored DFT result in our DFT code's r²SCAN+rVV10, shifted by a fit to the scale of our DFT code's r²SCAN, and partly on a structure that a learned potential relaxed, and DFT didn't."]}, "run_times": {"this_property": ["Our DFT code, r²SCAN single point, 7 runs: from 6 s (14 atoms, 98 k-points) to 59 s (126 atoms, 1 k-point, spin-polarised, charged cell) on 4 vCPUs, summing to 4.0 min.", "Our DFT code, HSE06 single point (14 atoms, 98 k-points): 17 s on 16 vCPUs (AMD EPYC).", "Our DFT code, r²SCAN single point with band energies (14 atoms, 128 k-points, bands at 4 k-points): 8 s on 4 vCPUs (AMD EPYC).", "Our DFT code, r²SCAN DFPT Γ-point phonons, permittivity and Born charges with their ground state (14 atoms, 128 k-points, further k-points of its own for the field's response): 18 s on 16 vCPUs (AMD EPYC).", "pydefect, finite-size charge corrections, 15 runs: 2 to 5 s each on 4 vCPUs (AMD EPYC), summing to 53 s.", "Its runs, timed or not, include those on the perfect crystal, and any on an element, but not those behind its hull of competing phases."]}}